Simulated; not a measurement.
{"formula": "Sr2Pd3PtIn4", "space_group": "P-4m2", "property": "plasma frequency and Fermi velocity", "method": {"name": "r²SCAN", "program": "The DFT code and BoltzTraP2 26.3.1", "known_error": "In our tests on 28 metals, its plasma frequencies missed the measured ones by 13% in the median and were mostly too high, most of all in the magnets Fe and FeSn, at 1.7 and 2.6 times the measured."}, "notes": ["BoltzTraP2 interpolated the bands from 228 irreducible k-points. The sums over the Fermi surface are at 300 K, without spin–orbit coupling. The plasma frequency is Drude's, unscreened. All electrons are taken to have one mean free path λ, which isn't calculated. Correlations that make electrons heavier are left out."], "structure": {"cell": {"a": 4.763, "c": 10.36}, "sites": [["Sr", "2g", 0, 0.5, 0.2341], ["Pd", "1a", 0, 0, 0], ["Pd", "2g", 0, 0.5, 0.6249], ["Pt", "1b", 0.5, 0.5, 0], ["In", "1c", 0.5, 0.5, 0.5], ["In", "1d", 0, 0, 0.5], ["In", "2g", 0, 0.5, 0.8797]], "relaxed_in": "r²SCAN", "starting_structure": "a calculated one from the Alexandria database"}, "values": {"plasma_frequency_eV": 4.64, "rms_fermi_velocity_1e5_m_per_s": 6.39, "resistivity_times_mean_free_path_1e-16_ohm_m2": 15.4, "lowest_plasma_frequency_eV": 3.3, "highest_plasma_frequency_eV": 5.18, "resistivity_times_mean_free_path_along_best_axis_1e-16_ohm_m2": 12.1, "resistivity_times_mean_free_path_along_worst_axis_1e-16_ohm_m2": 33.4}, "ground_state": {"method": "r²SCAN", "program": "dft", "energy_above_hull_meV_per_atom": 42, "magnetic_order": "none"}, "notes_on_the_results": {"notes": ["The plasma frequency is 5.18 eV in the ab plane and 3.30 along c, with a root mean square of 4.64. On their own k-mesh, these sums have 0.47 states per eV and atom at the Fermi level.", "The resistivity times λ is 12.1 × 10⁻¹⁶ Ω m² in the ab plane and 33.4 along c, with a harmonic mean of 15.4."]}, "run_times": {"this_property": ["r²SCAN single point with band energies (10 atoms, 192 k-points, bands at 40 k-points): 33 s on 4 vCPUs (AMD EPYC).", "r²SCAN single point with band energies, 4 runs (10 atoms, 192 k-points): from 16 s (bands at 105 k-points) to 60 s (bands at 320 k-points) on 16 vCPUs, summing to 2.2 min.", "BoltzTraP2, band interpolation and Boltzmann transport, 3 runs (10 atoms, 10 bands): from 6 s (105 irreducible k-points) to 8 s (228 irreducible k-points) on 4 vCPUs (AMD EPYC), summing to 22 s.", "Together these used 38 vCPU-minutes."]}}